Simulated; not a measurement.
{"formula": "Sc6Sb5As", "space_group": "C2/m", "property": "Mössbauer parameters", "of": {"nucleus": "121Sb"}, "method": {"name": "r²SCAN", "program": "dft", "known_error": "In our tests its isomer shifts missed 16 measured ones by 0.5 mm/s on average, and its quadrupole couplings missed 83 measured ones of various elements, three of them Sb's, by 10% in the median."}, "notes": ["The parameters are for atoms at rest. Velocities are for the γ ray of 37.13 keV. The coupling is eQVzz, for the ground level's tabulated quadrupole moment Q of −543 mb (Stone, IAEA, INDC(NDS)-0833, 2021). A site's number counts its element's sites in the structure's order.", "The isomer shift is against InSb, from the density at the nucleus by a straight line that is fitted to the measured shifts of 16 sites. In our tests that line put InSb itself at +0.47 mm/s, and not at zero. How well it ranks similar crystals hasn't been tested.", "Spin–orbit coupling is left out, which can move the gradients at and beside Sb. In our tests it moved some heavy elements' by next to nothing, and Bi's in Bi₂Se₃ by over half.", "Where the asymmetry is near 1, the signs and Vzz's axis say little."], "caution": "Some of these results are doubtful; see the notes after them.", "values": {"sites": {"Sb1": {"isomer_shift_mm_per_s": 1.24, "quadrupole_coupling_mm_per_s": -1.6, "Vzz_1e21_V_per_m2": 3.64, "asymmetry": 0.37, "Vzz_axis": "towards a neighbouring Sc"}, "Sb2": {"isomer_shift_mm_per_s": 1.24, "quadrupole_coupling_mm_per_s": 0.68, "Vzz_1e21_V_per_m2": -1.56, "asymmetry": 0.0, "Vzz_axis": "towards a neighbouring Sc"}, "Sb3": {"isomer_shift_mm_per_s": 1.29, "quadrupole_coupling_mm_per_s": -0.21, "Vzz_1e21_V_per_m2": 0.48, "asymmetry": 0.84, "Vzz_axis": "at 53° to its shortest bond (to Sc)"}}, "mean_isomer_shift_mm_per_s": 1.26}, "structure": {"cell": {"a": 7.125, "b": 12.324, "c": 7.126, "beta": 109.48}, "sites": [["Sc", "4i", 0.2623, 0, 0.7462], ["Sc", "8j", 0.2401, 0.3399, 0.7409], ["Sb", "2a", 0, 0, 0], ["Sb", "4g", 0, 0.3286, 0], ["Sb", "4h", 0, 0.1656, 0.5], ["As", "2d", 0, 0.5, 0.5]], "relaxed_in": "r²SCAN", "starting_structure": "a calculated one from the Alexandria database"}, "ground_state": {"method": "r²SCAN", "program": "dft", "energy_above_hull_meV_per_atom": 16, "magnetic_order": "none"}, "notes_on_the_results": {"notes": ["At Sb3, a coarser mesh of k-points changes the quadrupole coupling by 0.04 mm/s.", "By Löwdin's projections, Sb1's valence shell holds 1.61 s and 4.07 p electrons, of which the p orbital along the axis of Vzz holds 1.35 electrons, and the two across it 1.36 each on average; Sb2's valence shell holds 1.61 s and 4.07 p electrons, of which the p orbital along the axis of Vzz holds 1.36 electrons, and the two across it 1.36 each on average; Sb3's valence shell holds 1.60 s and 4.08 p electrons, of which the p orbital along the axis of Vzz holds 1.36 electrons, and the two across it 1.36 each on average. These counts move charge from anions to cations, so they compare only between sites with like neighbours, and to about 0.03 electron. In our tests an imbalance of under 0.2 electron followed the gradient poorly. In a few test crystals an s electron was worth about −19 mm/s of shift, and a p electron +1."]}, "run_times": {"this_property": ["r²SCAN single point with electric field gradients, 2 runs (12 atoms): 13 s (288 k-points) and 27 s (9×9×9 k-mesh) on 16 vCPUs (AMD EPYC).", "r²SCAN single point (12 atoms, 288 k-points): 21 s on 16 vCPUs (AMD EPYC).", "Together these used 16 vCPU-minutes."]}}